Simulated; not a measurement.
{"formula": "Ba3La2MoO9", "space_group": "P-3m1", "property": "electric field gradients and quadrupole couplings", "method": {"name": "r²SCAN", "program": "dft", "known_error": "In our tests on 74 crystals, 83 quadrupole couplings of various elements lay typically 10% from the measured ones, and within 25% four times in five, though small ones can be far off."}, "notes": ["The gradients are for atoms at rest. Vzz is the tensor's principal value of largest size. A coupling is the size of eQVzz/h, for the isotope's tabulated quadrupole moment Q (Stone, IAEA, INDC(NDS)-0833, 2021). A site's number counts its element's sites in the structure's order.", "The remaining notes are on the crystal's structure and ground state.", "The gap in r²SCAN is typically 20 to 30% too narrow, by our tests."], "structure": {"cell": {"a": 6.303, "c": 7.527}, "sites": [["Ba", "1a", 0, 0, 0], ["Ba", "2d", "1/3", "2/3", 0.2968], ["La", "2d", "1/3", "2/3", 0.8124], ["Mo", "1b", 0, 0, 0.5], ["O", "3e", 0.5, 0, 0], ["O", "6i", 0.1433, 0.8567, 0.6482]], "relaxed_in": "r²SCAN", "starting_structure": "a guess, made by putting other elements into another crystal's structure, and relaxing or resizing it with learned potentials"}, "values": {"sites": {"Ba1": {"Vzz_1e21_V_per_m2": -1.27, "asymmetry": 0.0, "isotope": "137Ba", "quadrupole_coupling_size_MHz": 7.24, "highest_NQR_line_MHz": 3.62}, "Ba2": {"Vzz_1e21_V_per_m2": -2.36, "asymmetry": 0.0, "isotope": "137Ba", "quadrupole_coupling_size_MHz": 13.5, "highest_NQR_line_MHz": 6.74}, "La": {"Vzz_1e21_V_per_m2": 4.11, "asymmetry": 0.0, "Vzz_axis": "along c", "isotope": "139La", "quadrupole_coupling_size_MHz": 20.5, "highest_NQR_line_MHz": 4.38}, "Mo": {"Vzz_1e21_V_per_m2": -0.93, "asymmetry": 0.0, "isotope": "95Mo", "quadrupole_coupling_size_MHz": 0.493, "highest_NQR_line_MHz": 0.148}, "O1": {"Vzz_1e21_V_per_m2": -5.0, "asymmetry": 0.04, "isotope": "17O", "quadrupole_coupling_size_MHz": 3.1, "highest_NQR_line_MHz": 0.928}, "O2": {"Vzz_1e21_V_per_m2": -1.17, "asymmetry": 0.21, "isotope": "17O", "quadrupole_coupling_size_MHz": 0.726, "highest_NQR_line_MHz": 0.216}}}, "ground_state": {"method": "r²SCAN", "program": "dft", "energy_above_hull_meV_per_atom": 94, "magnetic_order": "none"}, "run_times": {"this_property": ["r²SCAN single point with electric field gradients (15 atoms, 144 k-points): 16 s on 4 vCPUs (AMD EPYC)."]}}